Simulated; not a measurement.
{"formula": "Eu6UO12", "space_group": "R-3", "property": "refractive index and optical absorption", "method": {"name": "r²SCAN by independent particles, moved to HSE06's gap, without excitons, local fields, phonons or spin–orbit coupling", "program": "dft", "known_error": "We have no test on magnets, and in our tests on 54 other crystals with direct gaps over 1.2 eV, it missed the refractive index measured below the gap by 3% on average."}, "notes": ["Spin–orbit coupling, which is left out, splits a partly filled f shell, and may change the gap and this spectrum markedly.", "The onsets share the error of HSE06's gap. We have no test on trivalent europium, whose empty 4f level may set the gap, and in our tests on three chalcogenides of divalent europium, whose gaps start from 4f levels, HSE06 was 1 to 1.5 eV narrower than the measured gap.", "The remaining notes are on the crystal's structure and ground state.", "r²SCAN puts Eu's filled 4f levels too high, which narrows the gap of a compound of divalent Eu or closes it, and its volume can be 5% too small. It also binds trivalent Eu too weakly, by about 0.6 eV for each Eu atom beyond its usual error, in our test against measurement.", "Beside the open 4f shell of trivalent Ce, Eu or Yb, the gap in r²SCAN usually opens at the 4f levels, and was 4 to 8 times too narrow in our tests on five oxides.", "r²SCAN can choose the wrong magnetic order, or give one to a crystal that really has none."], "caution": "The crystal's structure or ground state is in some doubt; see the notes after the results.", "values": {"refractive_index_at_long_wavelengths": 2.09, "electronic_permittivity": 4.38, "refractive_index_at_589_nm": 2.18, "refractive_index_at_589_nm_by_polarisation": {"across c": 2.21, "along c": 2.13}, "birefringence_at_long_wavelengths": 0.079, "birefringence_at_589_nm": 0.079, "abbe_number": 14, "onset_of_direct_absorption_at_1_per_μm_eV": 3.27, "onset_above_band_gap_eV": 0.07, "onset_of_direct_absorption_at_10_per_μm_eV": 3.27, "direct_absorption_at_589_nm_per_μm": 0, "efficiency_of_an_ideal_solar_cell_0.5_μm_thick_by_direct_absorption_percent": 2.4}, "structure": {"cell": {"a": 10.09, "c": 9.611}, "sites": [["Eu", "18f", 0.043, 0.2539, 0.6472], ["U", "3a", 0, 0, 0], ["O", "18f", 0.0317, 0.2235, 0.3998], ["O", "18f", 0.0412, 0.1955, 0.8907]], "relaxed_in": "r²SCAN", "starting_structure": "a guess, made by putting other elements into another crystal's structure, and relaxing or resizing it with learned potentials"}, "ground_state": {"method": "r²SCAN", "program": "dft", "energy_above_hull_meV_per_atom": 0, "magnetic_order": "ferromagnetic"}, "notes_on_the_results": {"notes": ["Every transition is moved up by 2.91 eV, which makes the least direct gap 3.27 eV, as in HSE06. The band gap in HSE06 is 3.20 eV, and without phonons nothing is absorbed between the two.", "The transition across r²SCAN's least direct gap, at Γ, is weak: its Kane energy 2|p|²/m is 0.05 eV, as a mean over polarisations (0.00 across c and 0.15 along c). No transition at that point up to 3.0 eV higher has a mean Kane energy of 1 eV. But absorption is strong just above that gap, so the transition across the least direct gap doesn't describe the edge.", "Up to 10 eV, the mean ε₂, smoothed by 0.1 eV, has peaks of 3.1 at 3.8 eV, 1.7 at 5.0 eV, 2.4 at 6.9 eV and 3.7 at 9.4 eV.", "Sunlight (AM1.5G) offers 1.1 mA/cm² above the band gap of 3.20 eV, of which a film 500 nm thick on a mirror, with no reflection at its front, absorbs 0.9 by direct transitions. With only the radiative loss of a perfect absorber with that gap, a film's efficiency would be 2.4%. That is as uncertain as the absorption near the edge.", "The shift exceeds the gap that it corrects, so the strength of the absorption near the edge is uncertain. Where that absorption is strong, the index is uncertain too, even at long wavelengths. In a magnet one shift for all transitions is crude, and those within an ion's own shell, which colour many such crystals, are missing. With uranium, spin–orbit coupling could lower the edge by anything from almost nothing to about 1.2 eV, and no value from this spectrum is corrected for that. If p, d or f levels of uranium form a band edge, spin–orbit coupling mixes them, which can brighten a weak or forbidden transition, though not one that parity forbids. r²SCAN misplaces the f levels of Eu and uranium, so the transitions from or to them are unreliable.", "The remaining notes are on the crystal's structure and ground state.", "Its Eu has a moment of about 6 μB, which marks it as trivalent, or nearly so. The real trivalent ion has no moment in its ground state, since its orbital moment, which is left out here, cancels its spin. r²SCAN also puts its one empty majority-spin 4f level at or just above the Fermi level, which closes any real gap or makes it far too narrow."]}, "run_times": {"this_property": ["HSE06 single point with band energies (19 atoms, 28 k-points, bands at 4 k-points, spin-polarised): 9.2 min on 16 vCPUs (Intel Xeon).", "r²SCAN single point with independent-particle optics, 2 runs (19 atoms, 196 k-points, spin-polarised): 2.9 min (1 k-point for the optics, 107 empty bands) and 71 min (144 empty bands, k·p interpolation between the k-points) on 16 vCPUs (Intel Xeon).", "Together these used 22 vCPU-hours."]}}